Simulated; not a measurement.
{"formula": "Y8Si3PTe3", "space_group": "R-3m", "property": "Bader charges", "method": {"name": "r²SCAN+rVV10, with Bader's analysis of the density", "program": "our DFT code", "known_error": "In our tests on over 100 crystals, our DFT code's and VASP's mean charges of an element differed by 0.01 e in the median, and by about 0.3 e at most, in perchlorates, where our DFT code's match a calculation with all the electrons."}, "notes": ["Sites are numbered by element in the order of the structure's list, and are given only where an element's atoms differ by 0.05 e or more.", "A Bader charge is not an oxidation state: in a salt it's usually smaller, and in an alloy it also counts how the atoms share the space.", "Our own script averages the atoms' charges, and gives any maximum of the density on a bond between two like atoms of a non-metal or metalloid to those atoms.", "Electrons between the atoms, as in an electride, count as an atom's unless the density has a maximum there.", "The values leave out spin–orbit coupling."], "values": {"mean_charges_e": {"Y": 1.62, "Si": -2.21, "P": -1.95, "Te": -1.47}, "charges_of_unlike_sites_e": {"Y1": 1.7, "Y2": 1.6}, "mean_basin_volumes_Å3": {"Y": 19.3, "Si": 36.4, "P": 32.4, "Te": 41.4}}, "structure": {"cell": {"a": 8.336, "c": 20.939}, "sites": [["Y", "6c", 0, 0, 0.2398], ["Y", "18h", 0.1676, 0.8324, 0.5731], ["Si", "9d", 0.5, 0, 0.5], ["P", "3b", 0, 0, 0.5], ["Te", "9e", 0.5, 0, 0]], "relaxed_in": "r²SCAN+rVV10", "starting_structure": "a calculated one from the Alexandria database"}, "ground_state": {"method": "r²SCAN+rVV10", "program": "our DFT code", "energy_above_hull_meV_per_atom": 93, "magnetic_order": "none"}, "run_times": {"this_property": ["Our DFT code, r²SCAN+rVV10 single point with Bader charges (15 atoms, 6×6×6 k-mesh): 19 s on 16 vCPUs (Intel Xeon)."]}}